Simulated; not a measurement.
{"formula": "GaPO3S", "space_group": "P1", "property": "lattice thermal conductivity", "of": {"temperature_K": 600}, "method": {"name": "the phonons' Boltzmann equation with three-phonon, four-phonon and isotope scattering, and wave-like tunnelling between branches, on forces from r²SCAN", "program": "The DFT code, and phono3py 4.13, with our own scripts for the force constants, the four-phonon rates and the isotopes' scattering", "known_error": "In our test of r²SCAN near 300 K on 44 crystals that are bonded in three dimensions, it lay typically 13% above single crystals' measured values and 50% above polycrystals', and one in ten was off by a factor of 2. Our first tests had four-phonon rates from the quartic constants alone. With this record's method, on r²SCAN's or r²SCAN+rVV10's forces from the DFT code, 68 crystals' conductivities near 300 K lay a median of 12% above their measured values, and missed them by a factor of 1.3 on average. Most of those have no molecular ion."}, "notes": ["The crystal is taken as perfectly ordered, and any mixing of its elements on one kind of site, as in a solid solution, would usually lower the conductivity, and greatly if their masses differ widely.", "The conductivity is a mean over directions, for the perfect lattice as it is at 0 K, whether or not that survives to this temperature.", "The force constants were fitted to the forces in 296 randomly displaced supercells, with Born charges found by perturbation theory with r²SCAN.", "The strongest bonds set the cubic forces' share, which says little of a loosely held atom.", "The carriers' medians are weighted by the heat that each mode carries, and that of the free path needn't be the product of the other two. These medians follow whichever modes still carry the heat, so more scattering can raise them.", "Branches are counted from the lowest at each wavevector.", "The phonons' mesh has 2,197 wavevectors, and a listed mode's share of the heat is that of all its equivalent wavevectors together. The modes nearest Γ also stand for the longer waves that the mesh misses, so their shares, and those of the lowest frequencies, depend on the mesh. The four-phonon rates are sampled at random, so the lifetime and share of a mode that is scattered mostly that way can be far off.", "Tunnelling between branches is in the conductivity, and is left out of the shares of the heat and of the medians.", "An element's sites are numbered in the order in which the structure lists them.", "Wavevectors q are in the reciprocal axes of the conventional cell.", "The remaining notes are on the crystal's structure and ground state.", "The gap in r²SCAN is typically 20 to 30% too narrow, by our tests."], "values": {"conductivity_W_per_m_K": 4.4, "conductivity_by_axis_W_per_m_K": {"a": 3.5, "b": 4.0, "c": 4.7}, "principal_conductivities_W_per_m_K": [3.4, 4.3, 5.4], "isotopically_pure_conductivity_W_per_m_K": 4.4, "conductivity_in_100_nm_grains_W_per_m_K": 3.3, "conductivity_by_axis_within_one_100_nm_grain_W_per_m_K": {"a": 2.7, "b": 2.8, "c": 3.7}, "frequency_below_which_heat_is_carried_in_100_nm_grains_cm-1": {"50%": 66, "90%": 140}, "percent_of_heat_by_the_lowest_three_branches_in_100_nm_grains": 85, "lattice_thermal_diffusivity_mm2_per_s": 2.0, "isochoric_heat_capacity_MJ_per_m3_K": 2.18, "heat_carriers": {"median_free_path_nm": null, "median_speed_km_per_s": 2.9, "median_lifetime_ps": null, "percent_of_heat_capacity_that_carries_half_the_heat": null}, "frequency_below_which_heat_is_carried_cm-1": {"50%": 55, "90%": 127}, "percent_of_heat_by_frequency_cm-1": {"0 to 25": 16, "25 to 50": 28, "50 to 75": 25, "75 to 100": 13, "100 to 125": 8, "125 to 150": 4, "150 to 175": 1, "175 to 200": 0, "200 to 225": 1, "over 225": 4}, "percent_of_heat_by_branch": {"1": 29, "2": 34, "3": 26, "4": 6, "5": 0, "6": 1, "7 to 18": 4}, "modes_that_carry_the_most_heat": [{"branch": 2, "at": "q = (0, 1/13, −1/13)", "equivalent_wavevectors": 2, "frequency_cm-1": 17, "speed_km_per_s": 3.5, "lifetime_ps": null, "percent_of_heat": null}, {"branch": 2, "at": "q = (0, 0, 1/13)", "equivalent_wavevectors": 2, "frequency_cm-1": 17, "speed_km_per_s": 3.6, "lifetime_ps": null, "percent_of_heat": null}, {"branch": 2, "at": "q = (1/13, −1/13, 0)", "equivalent_wavevectors": 2, "frequency_cm-1": 17, "speed_km_per_s": 3.4, "lifetime_ps": null, "percent_of_heat": null}, {"branch": 1, "at": "q = (1/13, 0, 0)", "equivalent_wavevectors": 2, "frequency_cm-1": 13, "speed_km_per_s": 4.0, "lifetime_ps": null, "percent_of_heat": null}, {"branch": 3, "at": "q = (1/13, −1/13, 0)", "equivalent_wavevectors": 2, "frequency_cm-1": 31, "speed_km_per_s": 5.1, "lifetime_ps": null, "percent_of_heat": null}, {"branch": 3, "at": "q = (0, 0, 1/13)", "equivalent_wavevectors": 2, "frequency_cm-1": 28, "speed_km_per_s": 5.1, "lifetime_ps": null, "percent_of_heat": null}, {"branch": 3, "at": "q = (1/13, −1/13, 1/13)", "equivalent_wavevectors": 2, "frequency_cm-1": 24, "speed_km_per_s": 5.1, "lifetime_ps": null, "percent_of_heat": null}, {"branch": 1, "at": "q = (1/13, −1/13, 0)", "equivalent_wavevectors": 2, "frequency_cm-1": 10, "speed_km_per_s": 2.6, "lifetime_ps": null, "percent_of_heat": null}], "heat_capacity_weighted_anharmonic_linewidth_percent_of_frequency": 3.0, "cubic_forces_at_classical_thermal_displacements_percent_of_harmonic": 20, "four_phonon_percent_of_heat_carrying_phonons_scattering": 17, "tunnelling_percent_of_conductivity": 4}, "structure": {"cell": {"a": 4.85, "b": 5.02, "c": 5.343, "alpha": 113.94, "beta": 92.69, "gamma": 117.66}, "sites": [["Ga", "1a", 0, 0, 0], ["P", "1a", 0.7447, 0.4918, 0.2382], ["O", "1a", 0.4117, 0.2733, 0.2646], ["O", "1a", 0.7332, 0.7451, 0.1532], ["O", "1a", 0.8479, 0.2773, 0.0122], ["S", "1a", 0.1071, 0.7341, 0.6072]], "relaxed_in": "r²SCAN", "starting_structure": "a calculated one from the Open Quantum Materials Database"}, "ground_state": {"method": "r²SCAN", "program": "dft", "energy_above_hull_meV_per_atom": 57, "magnetic_order": "none"}, "notes_on_the_results": {"notes": ["The isotopes' scattering is by Tamura's formula, with each atom's density of modes from our own sum over 55,555 wavevectors, in place of phono3py's widths.", "The four-phonon rates are our own sum of the golden rule. Beside the quartic constants, their amplitude has the cubic ones in second order, which cancel much of the quartic term where stiff bonds swing.", "Resonances, which the three-phonon rates already count, are subtracted from the four-phonon ones, and a rate that then falls below zero is set to zero.", "The direction of the lowest principal value lies 21° from a.", "In a piezoelectric crystal single modes' lifetimes are sensitive to the dynamical quadrupoles, which are left out. So the listed modes have no lifetimes or shares of the heat, and only the speed is given for the carriers.", "The conductivity would be 22% higher without four-phonon scattering, and 1% lower in the relaxation-time approximation.", "Our own correction for the longest sound waves, which phono3py's mesh samples poorly, gives 10% of the conductivity.", "The grains' walls are taken to scatter every phonon. The conductivity in grains includes 0.16 W/(m K) of tunnelling, which was calculated again with the walls' scattering added to the modes' widths. The values by axis within one grain include tunnelling.", "Tunnelling isn't calculated again for the mean values without four-phonon scattering and with one isotope of each element, but is held at 0.16 W/(m K).", "By the fitted force constants, the lowest optical mode at Γ is 98 cm⁻¹, with 67% of its kinetic energy on S and 23% on O (16% on O2); and the lowest mode of the waves that double the cell, at q = (0, 1/2, 1/2), is 29 cm⁻¹, with 39% of its kinetic energy on S, 33% on Ga, 18% on O and 10% on P. Under 40 cm⁻¹ the fit can be off by tens of cm⁻¹, and can hide a weak instability. A mode can be low because its atoms are heavy, so these shares needn't show which atom is held most loosely.", "A separate calculation of its harmonic spectrum, by frozen waves, found no imaginary mode at its own wavevectors."]}, "run_times": {"this_property": ["Drawing of randomly displaced supercells: 2 s on 4 vCPUs (Intel Xeon).", "r²SCAN single point, 300 runs: from 6 s (18 atoms, 12 k-points) to 19 s (30 atoms, 12 k-points) on 4 vCPUs (AMD EPYC), summing to 54 min.", "r²SCAN DFPT permittivity and Born charges with their ground state (6 atoms, 100 k-points, further k-points of its own for the field's response): 7 s on 16 vCPUs (AMD EPYC).", "phono3py and our own script, phonon Boltzmann transport with three-phonon scattering and randomly sampled four-phonon processes, after a fit of force constants to given forces (6 atoms, 2,197 three-phonon q-points): 19 min on 16 vCPUs (AMD EPYC).", "Together these used 8.6 vCPU-hours."]}}